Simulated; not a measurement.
{"formula": "HfCu4Zn8", "space_group": "I4/mmm", "property": "orbital make-up of the electronic states", "method": {"name": "r²SCAN, with Löwdin's projections of the states", "program": "our DFT code", "known_error": "In our tests on 61 crystals, our DFT code and VASP agreed within 0.05 eV on a centre and 1 point on a share nine times in ten, but another choice of orbitals often changes a share by 10 to 60% of itself, and typically moves a centre by 0.1 eV, or by 0.3 for an early metal's d and 0.7 for a metal's p."}, "notes": ["Our DFT code projects the states on free atoms' orbitals, made orthogonal by Löwdin's method, and our own script averages over energy, so counts and shares are approximate.", "A shell's centre is the mean energy of the middle 80% of its filled states, over all its element's atoms, and its marks are the means around their 10% and 90% points. Its count includes its share of the bonds, so a formally empty shell has one too.", "In our tests against measurement (in arXiv:1505.05245 and arXiv:2007.11150), r²SCAN put the d states of Zn and Cd 1.6 to 3.2 eV too high.", "Energies are from the Fermi level, and states are counted down to −12 eV, or −17 for Hf 5d and Zn 3d. A shell may have gaps between its marks, so its centre is a mean and needn't be a level. Weight in a distant band can pull a mark far out, and the centre too.", "Densities of states are of both spins, and are converged to about 5%, except beside narrow peaks and in dips. Those at the Fermi level are averaged over about 0.1 eV, so beside a steep edge they take in its tail.", "These states are calculated without spin–orbit coupling, which would split Hf 5d."], "caution": "Some of these results are doubtful; see the notes after them.", "structure": {"cell": {"a": 8.53, "c": 4.867}, "sites": [["Hf", "2a", 0, 0, 0], ["Cu", "8f", 0.25, 0.25, 0.25], ["Zn", "8i", 0.3452, 0, 0], ["Zn", "8j", 0.2864, 0.5, 0]], "relaxed_in": "r²SCAN", "starting_structure": "a calculated one from the Alexandria database"}, "values": {"filled_shells": {"Hf 5d": {"electrons_per_atom": 3.8, "centre_eV": -2.03, "lower_mark_eV": -6.4, "upper_mark_eV": -0.2}, "Cu 3d": {"electrons_per_atom": 9.8, "centre_eV": -3.42, "lower_mark_eV": -4.6, "upper_mark_eV": -2.4}, "Zn 3d": {"electrons_per_atom": 10.0, "centre_eV": -7.57, "lower_mark_eV": -8.1, "upper_mark_eV": -7.0}}, "states_at_the_fermi_level_per_eV_per_atom": 0.33, "mean_states_per_eV_per_atom_in_ranges_from_the_fermi_level": {"−1.5 to 0 eV": 0.4, "−0.3 to 0 eV": 0.39, "0 to 0.3 eV": 0.3, "0 to 1.5 eV": 0.26}, "shares_at_the_fermi_level_percent": {"Hf 5d": 31, "Cu 3d": 10, "Zn 3d": 2, "the rest": 58}, "states_at_the_fermi_level_per_eV_per_atom_of_its_element": {"Hf 5d": 1.32, "Cu 3d": 0.1, "Zn 3d": 0.009}}, "ground_state": {"method": "r²SCAN", "program": "our DFT code", "energy_above_hull_meV_per_atom": 7, "magnetic_order": "none"}, "notes_on_the_results": {"notes": ["Within 1.5 eV of the Fermi level the density of states, per eV and atom and averaged over about 0.1 eV, is highest (0.43) at −0.60 eV. Within 1.5 eV of the Fermi level it is lowest (0.19) at the upper end of that range.", "The rest of the states lies in shells that aren't named, such as most elements' outer s, or in no orbital, as between the atoms. At the Fermi level it is so large that the named shells are a poor description. Most metals' empty p shells aren't projected on, so their neighbours' counts and shares take in part of that weight."]}, "run_times": {"this_property": ["Our DFT code, r²SCAN single point with density of states (13 atoms, 9×9×9 k-mesh, 16×16×16 k-mesh for the density of states): 43 s on 16 vCPUs (AMD EPYC)."]}}